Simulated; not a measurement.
{"formula": "NbIBrCl2", "space_group": "Immm", "property": "effective masses", "method": {"name": "r²SCAN+rVV10 without spin–orbit coupling or phonons, as the bare bands' conductivity masses, averaged over each edge's carriers at 300 K", "program": "The DFT code and BoltzTraP2 26.3.1", "known_error": "We have no test on bands as narrow as its holes', whose masses depend strongly on the functional, and whose real carriers often hop as small polarons, while in our tests the electrons' masses of 12 semiconductors were 8% off HSE06's."}, "notes": ["A carrier's mass is the harmonic mean over directions.", "The distance to the next band is the least at one k-point, among the states within 0.1 eV of the edge.", "Values are capped at 50 mₑ. A heavier mass is only rough, and the interpolation's noise can make it far too light.", "Coordinates of k are in the reciprocal axes of the conventional cell.", "The remaining notes are on the crystal's structure and ground state.", "The gap of a halide in r²SCAN+rVV10 is typically 25 to 35% too narrow, by our tests."], "caution": "Some of these results are doubtful; see the notes after them.", "values": {"electron_mass_mₑ": 2.6, "electron_masses_by_direction_mₑ": {"along c": 1.5, "along a": 4.1, "along b": 4.1}, "electron_density_of_states_mass_mₑ": 3.0, "effective_density_of_conduction_states_at_300_K_per_cm3": 1.3e+20, "conduction_bottom_at": "Γ", "distance_to_the_next_conduction_band_eV": 0.22, "hole_mass_mₑ": 15, "hole_masses_by_direction_mₑ": {"along a": 6.0, "along c": 49, "along b": "over 50"}, "hole_density_of_states_mass_mₑ": 19, "effective_density_of_valence_states_at_300_K_per_cm3": 2e+21, "valence_top_at": "near k = (0, 0.01, 0.54)", "distance_to_the_next_valence_band_eV": 0.6}, "structure": {"cell": {"a": 7.266, "b": 8.121, "c": 9.734}, "sites": [["Nb", "4e", 0.2181, 0, 0], ["I", "4i", 0, 0, 0.231], ["Br", "4j", 0.5, 0, 0.1816], ["Cl", "8n", 0.2369, 0.2852, 0]], "relaxed_in": "r²SCAN+rVV10", "starting_structure": "a calculated one from the Open Quantum Materials Database"}, "ground_state": {"method": "r²SCAN+rVV10", "program": "dft", "energy_above_hull_meV_per_atom": 6, "magnetic_order": "none"}, "notes_on_the_results": {"notes": ["The valence band comes within 0.02 eV of its top at a point near k = (0, 0.2, 0.6) too.", "Holes, whose edge lies at a point near k = (0, 0.01, 0.54): 5.98 mₑ along a, 48.7 along c and 76 along b, with a harmonic mean of 14.9. Their band comes within 0.02 eV of that edge at a point near k = (0, 0.2, 0.6). Their density-of-states mass, with all bands and valleys, is 18.6 mₑ. At the edge's own wavevector, the next band lies 0.98 eV lower. Among the states within 0.1 eV of the edge, that vertical distance falls to about 0.60 eV.", "HSE06 puts the valence top near k = (0, 0.5, 0), so the holes' masses may differ from these."]}, "run_times": {"this_property": ["r²SCAN+rVV10 single point with band energies, 2 runs (10 atoms, 45 k-points): 15 s (bands at 1 k-point) and 23 s (bands at 38 k-points) on 4 vCPUs (Intel Xeon).", "r²SCAN+rVV10 single point with band energies, 4 runs (10 atoms, 45 k-points): from 6 s (bands at 57 k-points) to 18 s (bands at 320 k-points) on 16 vCPUs (Intel Xeon), summing to 54 s.", "BoltzTraP2, band interpolation and Boltzmann transport (10 atoms, 4 bands, 279 irreducible k-points): 3 s on 4 vCPUs (AMD EPYC).", "Together these used 17 vCPU-minutes."]}}